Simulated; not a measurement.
{"formula": "Ga2GeBr6Cl2", "space_group": "P-3", "property": "band gap", "method": {"name": "HSE06, without phonons or spin–orbit coupling, but for the values that name the coupling", "program": "dft", "known_error": "In our tests on 31 oxides and halides of Zn, Cd, Ga, In, Ge, Sn or Sb, HSE06's gap was nearly always narrower than the measured one, by 0.55 eV on average."}, "notes": ["HSE06's band edges were sought on its k-mesh, at points where the ground state's bands lie at or near their edges, and where its own levels pointed to a narrower gap. So a place that symmetry doesn't fix is usually taken from those bands, and is only rough.", "Coordinates of k are in the reciprocal axes of the conventional cell."], "values": {"band_gap_eV": 3.63, "gap_type": "indirect", "valence_top_at": "near k = (0.22, −0.19, 0.47)", "conduction_bottom_at": "A", "least_direct_gap_eV": 3.68, "least_direct_gap_at": "A", "band_gap_with_spin_orbit_eV": 3.6}, "structure": {"cell": {"a": 6.652, "c": 9.279}, "sites": [["Ga", "2d", "1/3", "2/3", 0.2659], ["Ge", "1a", 0, 0, 0], ["Br", "6g", -0.0069, 0.3388, 0.1773], ["Cl", "2d", "1/3", "2/3", 0.4949]], "relaxed_in": "r²SCAN+rVV10", "starting_structure": "a calculated one from the Alexandria database"}, "ground_state": {"method": "r²SCAN+rVV10", "program": "dft", "energy_above_hull_meV_per_atom": 38, "band_gap_eV": 3.04, "magnetic_order": "none"}, "notes_on_the_results": {"notes": ["At their nearest, the two edges' k-points lie 0.23 Å⁻¹ apart.", "The gap with spin–orbit coupling is HSE06's, less the 0.03 eV that the coupling takes from the gap in r²SCAN on this structure."]}, "run_times": {"this_property": ["HSE06 single point with band energies (11 atoms, 18 k-points, bands at 4 k-points): 13 s on 16 vCPUs (Intel Xeon).", "r²SCAN single point, 2 runs (11 atoms): 8 s (24 k-points) and 16 s (150 k-points) on 4 vCPUs (Intel Xeon).", "r²SCAN single point with band energies, 3 runs (11 atoms, 24 k-points): from 9 s (bands at 15 k-points) to 17 s (bands at 39 k-points) on 4 vCPUs (Intel Xeon), summing to 39 s.", "r²SCAN+SOC single point with band energies (11 atoms, 24 k-points, with a search for the band edges over many further k-points): 21 s on 16 vCPUs (Intel Xeon).", "Together these used 13 vCPU-minutes.", "Of these, the runs added for a study of the band edges with spin–orbit coupling (methods run: r²SCAN, r²SCAN+SOC) used 9.8 vCPU-minutes.", "A calculation may also rest on runs that weren't added for it."]}}